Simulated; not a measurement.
{"formula": "BaAg2SnSe2S2", "space_group": "C2", "property": "band gap", "method": {"name": "HSE06, without phonons or spin–orbit coupling, but for the values that name the coupling", "program": "dft", "known_error": "In our tests on 80 compounds of Cu or Ag, HSE06 missed the measured gap by 0.35 eV on average, and was usually too narrow."}, "notes": ["The change that spin–orbit coupling makes to the gap is from HSE06 made self-consistent with it.", "Coordinates of k are in the reciprocal axes of the conventional cell."], "structure": {"cell": {"a": 10.948, "b": 6.992, "c": 7.302, "beta": 131.35}, "sites": [["Ag", "4c", 0.1836, 0, 0.6673], ["Ba", "2a", 0, 0.9824, 0], ["Sn", "2b", 0, 0.5044, 0.5], ["Se", "4c", 0.17, 0.2899, 0.8713], ["S", "4c", 0.173, 0.6984, 0.4808]], "relaxed_in": "r²SCAN+rVV10", "starting_structure": "a calculated one from the Open Quantum Materials Database"}, "values": {"band_gap_eV": 1.09, "gap_type": "indirect", "valence_top_at": "zone-boundary point k = (1, 0, 0)", "conduction_bottom_at": "Γ", "least_direct_gap_eV": 1.5, "least_direct_gap_at": "zone-boundary point k = (1, 0, 0)", "band_gap_with_spin_orbit_eV": 1.09, "least_direct_gap_with_spin_orbit_eV": 1.5}, "ground_state": {"method": "r²SCAN+rVV10", "program": "dft", "energy_above_hull_meV_per_atom": 5, "band_gap_eV": 0.55, "band_gap_with_spin_orbit_eV": 0.55, "magnetic_order": "none"}, "run_times": {"this_property": ["HSE06 single point with band energies (8 atoms, 80 k-points, bands at 1 k-point): 30 s on 16 vCPUs (AMD EPYC).", "HSE06 single point (8 atoms, 16 k-points): 10 s on 16 vCPUs (AMD EPYC).", "HSE06+SOC single point (8 atoms, 16 k-points): 38 s on 16 vCPUs (AMD EPYC).", "Together these used 21 vCPU-minutes."]}}